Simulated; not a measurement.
{"material": "Pm-3m TbZn(100) on Fd-3m LaRh₂(100)", "family": "joints between two conductors", "design": {"substrate": "LaRh2", "film": "TbZn", "fit": 1}, "method": "One abrupt interface between two stoichiometric slabs in vacuum, at 0 K, with the film strained to the substrate. Each crystal was relaxed beforehand in r²SCAN+rVV10 in VASP. The learned potential PET-MAD ranked its faces and endings, and with D3 chose the arrangement, and but for a ferromagnet set the film's thinning and inner displacements and each slab's far face, which DFT holds as they are. r²SCAN+rVV10 in our DFT code (PAW, 480 eV, dipole correction) relaxed up to 6 Å on each side of the interface, and the same atoms of each slab alone, for up to three pairs of endings. The values are those of the pair with the highest work of separation less what its two cuts cost in the potential.", "check_against_measurements": {"summary": "The works were compared with published values for 30 pairs. The 6 pairs of solid elements, whose values rest on estimated surface energies, were 0.27 J/m² off (root mean square), but the 24 of a metal on a carbide, nitride or boride, mostly measured as liquid drops and then raised by 28% (the median by which the solid metals' calculated surface energies exceed their liquids' measured surface tensions), were 1.3 J/m² too high on average, and their differences hardly beat predicting none (1.15 against 1.26 J/m²). The work functions of 41 faces, nearly all of elements, were 0.31 eV off, and 0.11 eV too low on average. Works between other compounds, and the distance, are unchecked. About a fifth of the library was added after this comparison: most of its magnets, ordered alloys and semimetals, every crystal of over 24 atoms, and those with Pr, Nd or a noble gas.", "properties": {"work of separation": {"bar": "missed, with an error in a change of 1.18 J/m², against a bar of 0.45 and 1.44 for predicting no change", "least_change_taken_as_resolved": "1.45 J/m²"}, "contact potential": {"bar": "missed, with an error in a change of 0.41 eV, against a bar of 0.30 and 0.82 for predicting no change", "least_change_taken_as_resolved": "0.45 eV"}}}, "known_limit": "Where our DFT code holds a lanthanide's 4f shell in the core, it uses pslibrary's PAW files with an added f projector. That projector was set by agreement with VASP, so a repeat in VASP isn't wholly independent. Where a line on other endings gives only their values, their warnings weren't printed. Such an ending may have a field, charge in its bands, next to no gap or rearranged atoms, as about half of those in a test of junctions did.", "warnings": ["The 4f electrons of Tb are held in the core, as for a trivalent atom.", "Nothing tests whether the two crystals would react, or whether this interface could be grown. Other faces, endings or oxygen contents can give very different values."], "caution": "Some of these results are doubtful; see the notes after them.", "substrate": {"formula": "LaRh2", "space_group": "Fd-3m", "lattice_lengths_A": [7.628, 7.628, 7.628], "face": "(100)", "cells_in_the_ending": 1, "outer_planes_before_relaxing": "Rh₂, La at 1.0 Å, Rh₂ at 1.9 Å, La at 2.9 Å", "bare_work_function_eV": 3.95}, "film": {"formula": "TbZn", "space_group": "Pm-3m", "lattice_lengths_A": [3.546, 3.546, 3.546], "face": "(100)", "cells_in_the_ending": 1, "outer_planes_before_relaxing": "Zn, Tb at 1.8 Å", "bare_work_function_eV": 4.23}, "fit": "5 cells of TbZn(100) on 2 of LaRh₂(100), with [02-1] along [001], in 58.2 Å² and 82 atoms; the film is strained by −3.8% and −3.8% in the plane and +4.0% along its normal", "values": {"work_of_separation_J_per_m2": 3.44, "shortest_distance_across_A": 2.41, "contact_potential_eV": 0.29}, "standard_errors": {}, "definitions": {"work_of_separation_J_per_m2": "The energy to part the interface into two relaxed slabs, with the film still strained.", "shortest_distance_across_A": "The shortest distance between an atom of the substrate and one of the film.", "contact_potential_eV": "The film's work function less the substrate's, on the bare faces that join."}, "search": ["the learned potential PET-MAD, with D3's dispersion, relaxed 48 placings of 6 pairs of endings, and has a work of separation of 3.41 J/m² for this one", "LaRh₂ ends, before relaxing and in one cell of its face, in Rh₂, La at 1.0 Å, Rh₂ at 1.9 Å, La at 2.9 Å", "TbZn ends, before relaxing and in one cell of its face, in Zn, Tb at 1.8 Å", "the potential has no spin, and was given Y in place of Tb"], "other_endings": ["in the same DFT with TbZn ending in Tb, Zn at 1.8 Å, which ranks 0.17 J/m² behind: contact potential −0.69 eV and work of separation 3.28 J/m²", "in the same DFT with LaRh₂ ending in Rh, La at 1.0 Å, Rh₂ at 1.9 Å, La at 2.9 Å, which ranks 0.35 J/m² behind: contact potential +0.85 eV and work of separation 3.21 J/m²"], "bonding": "shortest distance across 2.41 Å (Zn–Rh, the film's atom first); contacts within 1.17 times their covalent radii and 0.7 Å of both atoms' shortest: Zn–Rh 25.8 per nm² at 2.41–2.83 Å, Tb–Rh 8.6 per nm² at 2.81–3.03 Å, Zn–La 6.9 per nm² at 2.93–3.15 Å, Tb–La 1.7 per nm² at 3.66 Å", "structure": {"cell_A": [[5.394, 5.394, 0.0], [-5.394, 5.394, 0.0], [0.0, 0.0, 40.32]], "symbols": "La Rh Rh La Rh Rh La Rh Rh La Rh Rh La Rh Rh La Rh Rh La Rh Rh La Rh Rh La Rh Rh La Rh Rh La Rh Rh La Rh Rh La Rh Rh La Rh Rh Tb Zn Tb Zn Tb Zn Tb Zn Tb Zn Tb Zn Tb Zn Tb Zn Tb Zn Tb Zn Tb Zn Tb Zn Tb Zn Tb Zn Tb Zn Tb Zn Tb Zn Tb Zn Tb Zn Tb Zn", "substrate_atoms": 42, "positions_from_the_learned_potential_A": [[-0.01, 2.68, 7.09], [-2.7, 6.67, 7.97], [2.7, 4.1, 7.96], [-0.0, 10.78, 8.95], [1.35, 2.69, 9.77], [-1.35, 8.08, 9.77], [-2.7, 5.39, 10.8], [0.0, 4.04, 11.71], [0.0, 1.35, 11.7], [2.7, 2.7, 12.67], [-1.35, 5.39, 13.63], [-4.05, 5.39, 13.63], [0.02, 2.72, 14.58], [-2.71, 6.76, 15.59], [2.7, 4.03, 15.56], [-5.34, 5.41, 16.47], [1.29, 2.76, 17.56], [-1.29, 8.07, 17.53], [-2.76, 5.68, 18.54], [-0.54, 4.16, 19.39], [-0.27, 1.41, 19.42], [-0.01, 8.08, 7.09], [2.7, 6.67, 7.97], [-2.69, 4.1, 7.96], [-0.0, 5.38, 8.95], [1.35, 8.09, 9.77], [-1.35, 2.69, 9.77], [2.69, 5.39, 10.8], [0.0, 9.43, 11.71], [0.0, 6.74, 11.7], [2.7, 8.09, 12.67], [4.05, 5.39, 13.63], [1.35, 5.39, 13.63], [-0.02, 8.07, 14.58], [2.72, 6.73, 15.48], [-2.7, 4.05, 15.5], [-0.05, 5.4, 16.54], [1.36, 8.06, 17.32], [-1.38, 2.67, 17.35], [2.77, 5.19, 18.35], [0.37, 9.48, 19.31], [0.35, 6.75, 19.45], [-1.48, 1.86, 33.23], [5.0, 5.11, 31.5], [-1.48, 1.87, 29.6], [5.0, 5.11, 27.77], [-1.48, 1.87, 25.92], [5.01, 5.23, 23.96], [-1.22, 2.27, 22.05], [4.48, 5.1, 21.09], [-3.64, 6.18, 33.23], [-2.56, 4.03, 31.5], [-3.63, 6.18, 29.6], [-2.55, 4.03, 27.77], [-3.63, 6.19, 25.92], [-2.55, 4.07, 24.03], [-3.69, 6.09, 22.06], [2.65, 8.13, 19.58], [2.84, 4.02, 33.23], [-1.48, 7.26, 31.5], [2.84, 4.03, 29.6], [-1.48, 7.27, 27.77], [2.84, 4.03, 25.92], [-1.36, 7.12, 24.1], [2.72, 3.83, 22.73], [-1.6, 8.04, 20.24], [0.68, 8.34, 33.23], [1.76, 6.18, 31.5], [0.68, 8.34, 29.6], [1.76, 6.19, 27.77], [0.68, 8.34, 25.92], [1.79, 6.31, 23.96], [0.75, 8.37, 22.04], [2.11, 6.01, 21.09], [-0.4, 5.1, 33.23], [0.68, 2.95, 31.5], [-0.4, 5.11, 29.6], [0.68, 2.95, 27.77], [-0.4, 5.11, 25.92], [0.57, 2.87, 24.2], [-0.48, 5.32, 21.91], [1.39, 3.06, 20.31]], "relaxed_positions_A": [[-0.01, 2.68, 7.09], [-2.7, 6.67, 7.97], [2.7, 4.1, 7.96], [-0.0, 10.78, 8.95], [1.35, 2.69, 9.77], [-1.35, 8.08, 9.77], [-2.7, 5.39, 10.8], [0.0, 4.04, 11.71], [0.0, 1.35, 11.7], [2.7, 2.7, 12.67], [-1.35, 5.39, 13.63], [-4.05, 5.39, 13.63], [0.02, 2.7, 14.58], [-2.72, 6.75, 15.6], [2.7, 4.04, 15.55], [-5.33, 5.39, 16.45], [1.29, 2.78, 17.58], [-1.31, 8.05, 17.55], [-2.78, 5.68, 18.54], [-0.55, 4.18, 19.37], [-0.23, 1.44, 19.42], [-0.01, 8.08, 7.09], [2.7, 6.67, 7.97], [-2.69, 4.1, 7.96], [-0.0, 5.38, 8.95], [1.35, 8.09, 9.77], [-1.35, 2.69, 9.77], [2.69, 5.39, 10.8], [0.0, 9.43, 11.71], [0.0, 6.74, 11.7], [2.7, 8.09, 12.67], [4.05, 5.39, 13.63], [1.35, 5.39, 13.63], [-0.04, 8.07, 14.58], [2.73, 6.73, 15.47], [-2.7, 4.04, 15.5], [-0.04, 5.38, 16.52], [1.36, 8.04, 17.3], [-1.39, 2.65, 17.34], [2.8, 5.23, 18.32], [0.35, 9.45, 19.29], [0.33, 6.78, 19.44], [-1.49, 1.84, 33.28], [4.98, 5.08, 31.55], [-1.49, 1.84, 29.65], [4.98, 5.08, 27.82], [-1.49, 1.85, 25.97], [5.05, 5.27, 23.97], [-1.22, 2.3, 22.0], [4.47, 5.1, 21.07], [-3.65, 6.15, 33.28], [-2.57, 4.0, 31.55], [-3.65, 6.16, 29.65], [-2.57, 4.0, 27.82], [-3.65, 6.16, 25.97], [-2.55, 4.05, 24.05], [-3.7, 6.11, 22.05], [2.64, 8.13, 19.55], [2.82, 4.0, 33.28], [-1.49, 7.24, 31.55], [2.82, 4.0, 29.65], [-1.49, 7.24, 27.82], [2.82, 4.0, 25.97], [-1.4, 7.06, 24.15], [2.77, 3.87, 22.84], [-1.63, 8.05, 20.28], [0.66, 8.31, 33.28], [1.74, 6.16, 31.55], [0.67, 8.32, 29.65], [1.75, 6.16, 27.82], [0.67, 8.32, 25.97], [1.76, 6.35, 23.98], [0.78, 8.36, 21.99], [2.08, 5.95, 21.07], [-0.42, 5.07, 33.28], [0.66, 2.92, 31.55], [-0.41, 5.08, 29.65], [0.67, 2.92, 27.82], [-0.41, 5.08, 25.97], [0.53, 2.83, 24.21], [-0.52, 5.31, 21.95], [1.38, 3.16, 20.37]], "largest_force_eV_per_A": 0.022}, "notes_on_the_results": {"warnings": ["The interface has rearranged, moving an atom of Zn in TbZn by 1.6 Å. The work includes that, and another search could end elsewhere."]}, "run_times": ["structure search with the learned potential PET-MAD and D3 (82 atoms): 205 s on 16 vCPUs (AMD EPYC).", "r²SCAN+rVV10 relaxation of a slab in our DFT code, 7 runs (40 to 82 atoms): 20 to 207 s each on 16 vCPUs (AMD EPYC, Intel Xeon).", "r²SCAN+rVV10 single point of a slab in our DFT code, 5 runs (42 to 82 atoms): 47 to 260 s each on 16 vCPUs (AMD EPYC, Intel Xeon).", "r²SCAN+rVV10 single point of a slab in our DFT code, 2 runs (40 atoms): 100 to 169 s each on 16 vCPUs (AMD EPYC, Intel Xeon)."]}